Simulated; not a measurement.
{"formula": "C5H5CuIN3O", "space_group": "C2/c", "property": "refractive index and optical absorption", "method": {"name": "r²SCAN+rVV10 by independent particles, moved to HSE06's gap, without excitons, local fields, phonons or spin–orbit coupling", "program": "dft", "known_error": "In our tests on 54 crystals with direct gaps over 1.2 eV, it missed the refractive index measured below the gap by 3% on average, while Abbe numbers were about a quarter too high, and absorption near the edge was often only half the measured."}, "notes": ["Local fields would lower the index and the absorption most for light polarised perpendicular to its chains. If p, d or f levels of I form a band edge, spin–orbit coupling mixes them, which can brighten a weak or forbidden transition, though not one that parity forbids, and can shrink the spread between polarisations.", "The onsets share the error of HSE06's gap. In our tests on 80 compounds of Cu or Ag, HSE06 missed the measured gap by 0.35 eV on average, and was usually too narrow.", "The remaining notes are on the crystal's structure and ground state.", "r²SCAN binds monovalent Cu in halides too weakly against divalent Cu and the metal, by 0.3 to 0.5 eV for each Cu atom in our tests against measurement. So it makes the real CuCl, CuBr and CuI unstable, and halides with less Cu too stable.", "r²SCAN+rVV10 puts Cu's and Ag's filled d levels too high, so such a compound's gap is typically 0.6 to 1.1 eV too narrow, and can close."], "caution": "Some of these results are doubtful; see the notes after them.", "structure": {"cell": {"a": 29.19, "b": 3.965, "c": 14.277, "beta": 110.74}, "sites": [["Cu", "8f", 0.2314, 0.1709, 0.2889], ["C", "8f", 0.0467, 0.259, 0.6211], ["C", "8f", 0.0819, 0.0797, 0.7099], ["C", "8f", 0.101, 0.1863, 0.3598], ["C", "8f", 0.1293, 0.0313, 0.712], ["C", "8f", 0.1483, 0.2429, 0.3616], ["O", "8f", 0.0627, 0.4007, 0.5615], ["N", "8f", -0.0003, 0.2539, 0.6118], ["N", "8f", 0.0673, 0.0287, 0.2836], ["N", "8f", 0.1626, 0.134, 0.2873], ["H", "8f", 0.0117, 0.1336, 0.8376], ["H", "8f", 0.0249, 0.3705, 0.9495], ["H", "8f", 0.0903, 0.2693, 0.4217], ["H", "8f", 0.1403, 0.1238, 0.6518], ["H", "8f", 0.1751, 0.3772, 0.4227], ["I", "8f", 0.2204, 0.1664, 0.0998]], "relaxed_in": "r²SCAN+rVV10", "starting_structure": "a measured one from the Crystallography Open Database"}, "values": {"refractive_index_at_long_wavelengths": 1.97, "electronic_permittivity": 3.91, "refractive_index_at_589_nm": 2.1, "refractive_index_at_589_nm_by_polarisation": {"along b": 1.87, "along c": 2.11, "perpendicular to the bc plane": 2.34}, "birefringence_at_long_wavelengths": 0.257, "birefringence_at_589_nm": 0.467, "abbe_number": null, "onset_of_direct_absorption_at_1_per_μm_eV": 1.6, "onset_above_band_gap_eV": 0.11, "onset_of_direct_absorption_at_10_per_μm_eV": 2.92, "direct_absorption_at_589_nm_per_μm": 2.8, "efficiency_of_an_ideal_solar_cell_0.5_μm_thick_by_direct_absorption_percent": 25.7}, "ground_state": {"method": "r²SCAN+rVV10", "program": "dft", "energy_above_hull_meV_per_atom": 188, "magnetic_order": "none"}, "notes_on_the_results": {"notes": ["Every transition is moved up by 0.79 eV, which makes the least direct gap 1.58 eV, as in HSE06. The band gap in HSE06 is 1.49 eV, and without phonons nothing is absorbed between the two.", "The transition across r²SCAN+rVV10's least direct gap, at Γ, is weak: its Kane energy 2|p|²/m is 0.01 eV, as a mean over polarisations. No transition at that point up to 3.0 eV higher has a mean Kane energy of 1 eV.", "Some polarisation reaches 1 per μm at 1.59 eV, and at 2.04 eV all of them do, a spread of 0.46 eV. The first polarisation lies at 55° from c and the last along b, 90° apart.", "Up to 9 eV, the mean ε₂, smoothed by 0.1 eV, has 7 peaks, of which the lowest in energy and the most prominent are 1.3 at 2.5 eV, 1.7 at 3.0 eV, 4.0 at 5.9 eV and 4.0 at 7.7 eV.", "Light of 589 nm lies above the direct gap, so the index there is the real part of a complex one, which we haven't tested and which can change fast with the wavelength. The mean index doesn't rise from 656 nm to 486, where it is 2.12 and 2.04, so it has no Abbe number.", "The mean indices, the absorption, its onsets and the efficiency are from n and k averaged over the three principal polarisations, whose permittivities are the eigenvalues of the complex tensor. The electronic permittivity is the mean of those eigenvalues in the static limit, and so needn't be the mean index squared. At 589 nm the three polarisations have indices of 1.87, 2.13 and 2.32, and coefficients 4πk/λ of 1.6, 2.4 and 4.3 per μm. The principal polarisations aren't all linear here, so their indices differ from those of linear ones, which give the birefringence. The onsets that are given for single polarisations are for linear ones, which needn't be these. Where the polarisations differ much, a real film or powder can be far from their mean, depending on its grains' size and orientation.", "Sunlight (AM1.5G) offers 29.2 mA/cm² above the band gap of 1.49 eV, of which a film 500 nm thick on a mirror, with no reflection at its front, absorbs 23.4 by direct transitions. With only the radiative loss of a perfect absorber with that gap, a film's efficiency would be 25.7%.", "Spin–orbit coupling, which is left out, narrows the least direct gap by 0.05 eV, and may move the onsets by as much."]}, "run_times": {"this_property": ["HSE06 single point with band energies (64 atoms, 10 k-points, bands at 5 k-points): 39 s on 32 vCPUs (AMD EPYC).", "r²SCAN+rVV10 single point with independent-particle optics (64 atoms, 48 k-points, 337 bands, k·p interpolation between the k-points): 67 s on 16 vCPUs (AMD EPYC).", "r²SCAN+rVV10 single point with independent-particle optics (64 atoms, 48 k-points, 1 k-point for the optics, 79 empty bands): 59 s on 16 vCPUs (AMD EPYC).", "Together these used 54 vCPU-minutes."]}}